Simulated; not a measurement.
{"formula": "Ba2LuCu3O6", "space_group": "P4/mmm", "property": "effective masses", "method": {"name": "r²SCAN without spin–orbit coupling or phonons, as the bare bands' conductivity masses, averaged over each edge's carriers at 300 K", "program": "The DFT code and BoltzTraP2 26.3.1", "known_error": "We have no test on magnets or on bands as narrow as its holes', whose masses depend strongly on the functional, and whose real carriers often hop as small polarons."}, "notes": ["A carrier's mass is the harmonic mean over directions.", "The distance to the next band is the least at one k-point, among the states within 0.1 eV of the edge.", "r²SCAN puts lutetium's filled 4f level too high, so it may form the valence top here or mix into it, where a real crystal's doesn't.", "The moments are held in their order, which a real crystal may have lost at 300 K. Another order, even of nearly the same energy, can halve or double a heavy mass.", "Values are capped at 50 mₑ. A heavier mass is only rough, and the interpolation's noise can make it far too light.", "The remaining notes are on the crystal's structure and ground state.", "r²SCAN binds monovalent Cu in oxides too weakly against divalent Cu and the metal, by about 0.1 eV for each Cu atom in our test against measurement. So it makes Cu₂O unstable against CuO and Cu, though the real one is stable.", "r²SCAN can choose the wrong magnetic order, or give one to a crystal that really has none."], "caution": "Some of these results are doubtful; see the notes after them.", "values": {"electron_mass_mₑ": 1.0, "electron_masses_by_direction_mₑ": {"in the ab plane": 0.68, "along c": 29}, "electron_density_of_states_mass_mₑ": 2.4, "effective_density_of_conduction_states_at_300_K_per_cm3": 9.3e+19, "distance_to_the_next_conduction_band_of_its_spin_eV": 0.0, "hole_mass_mₑ": 3.1, "hole_masses_by_direction_mₑ": {"in the ab plane": 2.1, "along c": "over 50"}, "hole_density_of_states_mass_mₑ": 9.1, "effective_density_of_valence_states_at_300_K_per_cm3": 6.9e+20, "distance_to_the_next_valence_band_of_its_spin_eV": 0.0}, "structure": {"cell": {"a": 3.827, "c": 11.887}, "sites": [["Ba", "2g", 0, 0, 0.3048], ["Lu", "1a", 0, 0, 0], ["Cu", "1d", 0.5, 0.5, 0.5], ["Cu", "2h", 0.5, 0.5, 0.1315], ["O", "2h", 0.5, 0.5, 0.3488], ["O", "4i", 0, 0.5, 0.1172]], "relaxed_in": "r²SCAN", "starting_structure": "a measured one from the Crystallography Open Database"}, "ground_state": {"method": "r²SCAN", "program": "dft", "energy_above_hull_meV_per_atom": 1, "magnetic_order": "antiferromagnetic"}, "notes_on_the_results": {"notes": ["Two bands of one spin meet at the conduction bottom.", "Holes: 2.09 mₑ in the ab plane and 1300 along c, with a harmonic mean of 3.14. Their density-of-states mass, with all bands and valleys, is 9.14 mₑ. Two bands of one spin meet at the edge.", "The gap of these bands, 0.22 eV, is well under HSE06's, 2.43, but HSE06 can overstate the gaps of such compounds, so either may be the nearer.", "The magnetic cell is twice as large as the crystal's primitive cell. That folds the bands, so the next band can be the same one, brought from another wavevector.", "The remaining notes are on the crystal's structure and ground state.", "Without a U, the gap in r²SCAN of a compound with moments on an open d shell can be several times too narrow."]}, "run_times": {"this_property": ["r²SCAN single point with band energies, 9 runs (24 atoms, 100 k-points, spin-polarised): from 14 s (bands at 2 k-points) to 2.3 min (bands at 160 k-points) on 16 vCPUs, summing to 8.9 min.", "BoltzTraP2, band interpolation and Boltzmann transport (24 atoms, 16 bands, 482 irreducible k-points): 15 s on 4 vCPUs (AMD EPYC).", "Together these used 2.4 vCPU-hours."]}}